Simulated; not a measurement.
{"formula": "Y3Ag3Ga8", "space_group": "Immm", "property": "Seebeck coefficient against doping and temperature", "of": {"carriers": "electrons"}, "method": {"name": "Boltzmann equation at a constant relaxation time, on HSE06's bands with spin–orbit coupling, as our own script fitted them to its levels and r²SCAN's", "program": "The DFT code and BoltzTraP2 26.3.1", "known_error": "In our tests on five undoped semimetals at 300 K, it had the wrong sign in two, and missed the measured coefficients by 8 to 79 μV/K, while it gave another, Fe₂VAl, a false gap of about 1 eV. In later tests with the DFT code on ScAs and WSi₂, whose bands overlap by over 1 eV, it had the right signs, and missed their small coefficients by up to 7 μV/K. Our only test on a doped crystal whose bands overlap by over 0.1 eV in r²SCAN was Cu₃SbSe₄, which is really a semiconductor, and there it missed measured coefficients by up to 370 μV/K."}, "notes": ["Each mass is that of one parabolic band with as many electrons and the same conductivity or Seebeck coefficient. Those are of the electrons alone, and count the undoped crystal's own among them.", "The values without an axis are for grains of all orientations side by side.", "While one sign of carrier conducts, the coefficient depends on how the relaxation time changes with energy, and not on its length. The second set of values has scattering in proportion to the density of states, which in doped crystals missed measurements by more, nearly always falling short, and sometimes had the wrong sign. Among undoped semimetals it had the measured sign in CoSi, NbP, NbAs, TaAs and ScAs, but on r²SCAN's bands not in Fe₂VAl.", "Doping only moves the Fermi level in the static crystal's bands, which is crude at 10²¹ per cm³. Phonon drag and polarons are left out, and whether the crystal can be so doped or so heated isn't calculated."], "caution": "Some of these results are doubtful; see the notes after them.", "values": {"seebeck_coefficient_microvolt_per_K": null}, "structure": {"cell": {"a": 4.278, "b": 9.511, "c": 12.927}, "sites": [["Y", "2a", 0, 0, 0], ["Y", "4i", 0, 0, 0.3011], ["Ag", "2d", 0.5, 0, 0.5], ["Ag", "4h", 0, 0.1977, 0.5], ["Ga", "8l", 0, 0.2808, 0.143], ["Ga", "8l", 0, 0.3692, 0.3407]], "relaxed_in": "r²SCAN", "starting_structure": "a calculated one from the Materials Project"}, "ground_state": {"method": "r²SCAN", "program": "dft", "energy_above_hull_meV_per_atom": 1, "magnetic_order": "none"}, "notes_on_the_results": {"notes": ["The interpolation misses further points by about 18 meV, which is more than our check allows. So the figures are only a guide, and aren't counted as this crystal's values.", "The bands are r²SCAN's, corrected by a fit to HSE06's own levels at 51 k-points. Near the edges the fit misses a point that is left out of it by about 10 meV, on average.", "The bands have an overlap of 1.02 eV, against an overlap of 0.91 eV in r²SCAN with spin–orbit coupling. A narrow gap or an overlap can change much with the method, and these results with it. HSE06 was made self-consistent on a thin k-mesh, which can widen a narrow gap by about 0.05 eV.", "Within 0.3 eV of their bottom, the conduction bands have minima at a point near k = (0.23, 0, 1) (2 valleys) and at the zone-boundary point k = (0.5, 0.5, 0.5) (2 valleys, 0.18 eV higher). Here k is in the reciprocal axes of the conventional cell. Valleys with a barrier of under 15 meV between them count as one.", "BoltzTraP2 interpolated the bands from 712 k-points that symmetry leaves distinct, and misses further points in and around the overlap by about 18 meV.", "If the real crystal has a gap, even HSE06 may leave it too narrow or closed, since the structure was relaxed without one, which can move the bonds that set it.", "The undoped crystal's own electrons and holes change the coefficient by 10 μV/K or more up to 10²¹ per cm³ at 300 K, up to 10²¹ at 600 K and up to 10²¹ at 900 K, and the second set's often at heavier doping and lower temperature too. Those values hang on the overlap, and on giving electrons and holes the same relaxation time.", "The undoped values hang on the overlap, and the coefficient above all on the assumption that electrons and holes have the same relaxation time. At 300, 600 and 900 K the two sets disagree even in its sign, so the bands alone don't settle it.", "The highest power factor is sought among the dopings of 10¹⁷ to 10²¹ per cm³ that give the coefficient the carriers' own sign, and leave the Fermi level within 0.5 eV of the overlap. At 300, 600 and 900 K its coefficient is under 100 μV/K in size, so the carriers' own conduction of heat would leave a poor thermoelectric."]}, "run_times": {"this_property": ["r²SCAN+SOC single point with band energies, 15 runs (14 atoms, 288 k-points): from 27 s (bands at 4 k-points) to 62 s (bands at 66 k-points) on 16 vCPUs (AMD EPYC), summing to 13 min.", "Gaussian-process model of a hybrid's correction to the bands, 4 runs: 1 to 2 s each on 4 vCPUs (AMD EPYC), summing to 7 s.", "HSE06+SOC single point with band energies, 6 runs (14 atoms, 20 k-points, light settings): from 67 s (bands at 6 k-points) to 91 s (bands at 9 k-points) on 32 vCPUs (AMD EPYC), summing to 7.8 min.", "BoltzTraP2, band interpolation and Boltzmann transport (14 atoms, 13 bands, 712 irreducible k-points): 21 s on 4 vCPUs (AMD EPYC).", "BoltzTraP2, band interpolation and search for valleys (14 atoms, 13 bands, 712 irreducible k-points): 15 s on 4 vCPUs (AMD EPYC).", "Together these used 7.6 vCPU-hours."]}}